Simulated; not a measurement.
{"material": "Nb₂Se₃ on AlN(0001)", "family": "contacts to nitride semiconductors", "design": {"semiconductor": "AlN", "face": "(0001)", "contact": "Nb2Se3"}, "name": "Nb₂Se₃ on AlN(0001)", "semiconductor": "AlN", "semiconductor_face": "(0001)", "contact": "Nb2Se3", "contact_structure": "relaxed from COD 2107255", "contact_space_group": "P2_1/m", "spin": "none, so any magnetic order is left out", "terminating_element": null, "segregated_element": null, "method": "Periodic cells of alternating semiconductor and contact, each with two interfaces and its own orientation of the contact, which takes the strain. The learned potential PET-MAD chose each cell's endings and arrangement. Our DFT code then relaxed all but the semiconductor's middle in r²SCAN (PAW, 480 eV). A barrier joins r²SCAN's Fermi level to the bulk's HSE06 band edges through the electrostatic potential in that middle, with spin–orbit coupling in the valence edge. It is the named face's, and the interface energy is the mean of that face's and the opposite one's. The interface energy is against the bulk semiconductor and the strained contact, whose strain energy is the learned potential's, at the chemical potentials given, which are in the middle of any range that is left free, and against the pure element for any added atoms. That with no reservoir has each cell at the potentials that favour it least, of those that the two crystals allow. A relaxation has settled once its forces are under 0.12 eV/Å and the next step promises under 0.03 eV, or once they are under 0.35 eV/Å and two steps have gained under 0.03 eV.", "check_against_measurements": {"summary": "This method failed its comparison with measurements on such contacts. Against published electron barriers of 13 contacts on GaN and AlN, it was 1.16 eV off (root mean square), though studies of n-type and p-type layers differ by more than that among themselves. Within one study, the difference between two contacts was 1.00 eV off, which is worse than the 0.42 eV of predicting none. AlGaN₂, BN, most compounds and interface energies are unchecked. That comparison came before the search was made to favour stoichiometric faces, and a rerun of most of its cases was still worse than predicting none. The calculated gaps of GaN and AlN are 3.15 and 5.61 eV, against a measured 3.43 (Liu et al., MRS Proceedings) and 6.02 (Physical Review B 82, 075208, 2010). So these values are this method's, and aren't known to be a real contact's.", "properties": {}}, "notes": ["with one cell, the barrier is that of the arrangement found, and another search could give a different one", "on this polar face the barrier is rough, as the potential's slope in the semiconductor's middle is followed in a straight line to the face", "every interface is clean and at 0 K; the search lets the outer 3 to 4 Å of each crystal mix, which for a reactive metal can take up most or all of the contact, as that may be only 11 Å thick", "the search is short and can miss the lowest arrangement, and the barriers have no image lowering or band bending", "the k-mesh is shifted to leave out the zone's centre, so states at a band's very edge aren't sampled; a negative barrier means that the Fermi level lies in the band, and its size is rough", "VASP supplied the band edges' small steps from the k-mesh to the true extrema, and the spin–orbit shift", "in choosing the cells, any more or less N than a stoichiometric face has was priced at whichever end of the semiconductor's range of chemical potentials favours it least", "the search could add or remove outer atoms, so the element that meets the contact needn't be the one that usually ends this face"], "electron_barrier_eV": 1.94, "hole_barrier_eV": 3.66, "hse06_band_gap_eV": 5.61, "interface_energy_J_per_m2": 1.73, "interface_energy_with_no_reservoir_J_per_m2": 1.88, "values_are": "means over the cells", "cells_without_a_result": 0, "barrier_standard_error_eV": 0.27, "barrier_standard_error_is": "from the 0.27 eV by which such a contact's cells usually scatter", "chemical_potentials_against_the_elements_eV": {"Al": -1.63, "N": -1.63, "Nb": -1.25, "Se": -0.83}, "cells": [{"contact_face": "(001)", "contact_strains_percent": [3.4, -5.9], "area_angstrom2": 66.8, "formula": "Al72N72Nb23Se36", "electron_barrier_eV": 1.94, "hole_barrier_eV": 3.66, "interface_energy_J_per_m2": 1.73, "rough_electron_barrier_at_the_opposite_face_eV": 3.31, "k_mesh": [4, 4, 1], "largest_force_eV_per_angstrom": 0.114, "relaxation_settled": true, "thickest_mixed_layer_angstrom": 0.0, "contact_atoms": 59, "contact_atoms_over_3.6_angstrom_from_the_semiconductors": 45, "structure_from_the_learned_potential": {"lattice_angstrom": [[-3.106, 5.38, 0.0], [-9.318, -5.38, 0.0], [1.961, 1.264, 41.393]], "species": ["Se", "Se", "Se", "Se", "Se", "Se", "Nb", "Nb", "N", "N", "N", "N", "N", "N", "N", "N", "Al", "Al", "Al", "Al", "Al", "Al", "Al", "Al", "N", "N", "N", "N", "N", "N", "N", "N", "Al", "Al", "Al", "Al", "Al", "Al", "Al", "Al", "N", "N", "N", "N", "N", "N", "N", "N", "Al", "Al", "Al", "Al", "Al", "Al", "Al", "Al", "N", "N", "N", "N", "N", "N", "N", "N", "Al", "Al", "Al", "Al", "Al", "Al", "Al", "Al", "N", "N", "N", "N", "N", "N", "N", "N", "Al", "Al", "Al", "Al", "Al", "Al", "Al", "Al", "N", "N", "N", "N", "N", "N", "N", "N", "Al", "Al", "Al", "Al", "Al", "Al", "Al", "Al", "N", "N", "N", "N", "N", "N", "N", "N", "Al", "Al", "Al", "Al", "Al", "Al", "Al", "Al", "N", "N", "N", "N", "N", "N", "N", "N", "Al", "Al", "Al", "Al", "Al", "Al", "Al", "Al", "N", "N", "N", "N", "N", "N", "N", "N", "Al", "Al", "Al", "Al", "Al", "Al", "Al", "Al", "Se", "Se", "Se", "Se", "Se", "Se", "Nb", "Nb", "Nb", "Se", "Se", "Se", "Se", "Se", "Se", "Nb", "Nb", "Nb", "Nb", "Nb", "Nb", "Se", "Se", "Se", "Se", "Se", "Se", "Nb", "Nb", "Nb", "Se", "Se", "Se", "Se", "Se", "Se", "Nb", "Nb", "Nb", "Se", "Se", "Se", "Se", "Se", "Se", "Nb", "Nb", "Nb", "Nb", "Nb", "Nb"], "cartesian_positions_angstrom": [[-0.654, 0.228, -13.719], [-6.975, -3.334, -13.621], [-3.913, -1.586, -13.467], [-10.069, -1.47, -13.158], [-7.028, 0.269, -13.116], [-3.8, 2.085, -13.027], [-6.126, -1.811, -11.648], [-1.692, 0.931, -11.509], [-4.742, -2.628, -10.369], [-0.128, 0.084, -10.35], [-1.559, 2.557, -10.358], [-7.614, -2.612, -10.339], [-2.995, 0.068, -10.293], [-6.158, -0.142, -10.285], [-9.329, -0.023, -10.147], [-4.7, 2.689, -10.094], [-10.891, -0.879, -9.839], [-6.224, 1.762, -9.805], [-9.168, -3.516, -9.682], [-4.551, -0.858, -9.614], [-7.819, -0.854, -9.609], [-9.311, 1.692, -9.605], [-4.631, 4.394, -9.559], [-3.22, 1.866, -9.528], [-10.923, -0.923, -7.869], [-6.257, 1.761, -7.838], [-9.287, -3.562, -7.816], [-4.614, -0.892, -7.765], [-6.213, -3.573, -7.744], [-7.753, -0.91, -7.742], [-1.556, -0.874, -7.715], [-3.098, 1.784, -7.702], [-9.345, -0.021, -7.224], [-6.211, -0.002, -7.174], [-4.701, 2.676, -7.189], [-9.304, -5.372, -7.176], [-10.86, -2.675, -7.173], [-7.757, 2.675, -7.162], [-7.748, -2.68, -7.136], [-3.091, 0.004, -7.102], [-7.767, -2.693, -5.264], [-9.327, -0.007, -5.309], [-7.762, 2.687, -5.276], [-6.207, -0.001, -5.283], [-3.107, -0.001, -5.243], [-4.67, 2.685, -5.29], [0.007, 0.006, -5.286], [-1.545, 2.694, -5.285], [-9.317, -3.586, -4.668], [-10.867, -0.894, -4.676], [-9.318, 1.783, -4.682], [-7.77, -0.893, -4.684], [-4.663, -0.901, -4.666], [-6.212, 1.79, -4.672], [-4.654, 4.478, -4.676], [-3.108, 1.801, -4.678], [-9.318, -3.586, -2.781], [-10.871, -0.897, -2.781], [-9.318, 1.793, -2.781], [-7.765, -0.897, -2.781], [-4.659, -0.897, -2.781], [-6.212, 1.793, -2.781], [-4.659, 4.483, -2.781], [-3.106, 1.793, -2.781], [-7.765, -2.69, -2.193], [-9.318, 0.0, -2.193], [-7.765, 2.69, -2.193], [-6.212, 0.0, -2.193], [-3.106, 0.0, -2.193], [-4.659, 2.69, -2.193], [0.0, 0.0, -2.193], [-1.553, 2.69, -2.193], [-7.765, -2.69, -0.294], [-9.318, 0.0, -0.294], [-7.765, 2.69, -0.294], [-6.212, 0.0, -0.294], [-3.106, 0.0, -0.294], [-4.659, 2.69, -0.294], [0.0, 0.0, -0.294], [-1.553, 2.69, -0.294], [-9.318, -3.586, 0.294], [-10.871, -0.897, 0.294], [-9.318, 1.793, 0.294], [-7.765, -0.897, 0.294], [-4.659, -0.897, 0.294], [-6.212, 1.793, 0.294], [-4.659, 4.483, 0.294], [-3.106, 1.793, 0.294], [-9.318, -3.586, 2.193], [-10.871, -0.897, 2.193], [-9.318, 1.793, 2.193], [-7.765, -0.897, 2.193], [-4.659, -0.897, 2.193], [-6.212, 1.793, 2.193], [-4.659, 4.483, 2.193], [-3.106, 1.793, 2.193], [-7.765, -2.69, 2.781], [-9.318, 0.0, 2.781], [-7.765, 2.69, 2.781], [-6.212, 0.0, 2.781], [-3.106, 0.0, 2.781], [-4.659, 2.69, 2.781], [0.0, 0.0, 2.781], [-1.553, 2.69, 2.781], [-7.768, -2.693, 4.697], [-9.313, 0.0, 4.694], [-7.77, 2.694, 4.693], [-6.212, -0.006, 4.695], [-3.102, 0.002, 4.694], [-4.664, 2.689, 4.696], [0.004, -0.001, 4.695], [-1.551, 2.695, 4.693], [-9.322, -3.588, 5.261], [-10.863, -0.892, 5.264], [-9.32, 1.792, 5.262], [-7.767, -0.902, 5.264], [-4.654, -0.894, 5.26], [-6.223, 1.788, 5.248], [-4.655, 4.484, 5.254], [-3.103, 1.799, 5.25], [-6.239, 1.782, 7.16], [-3.104, 1.809, 7.167], [-4.649, 4.482, 7.181], [-6.216, -3.586, 7.186], [-9.334, -3.594, 7.184], [-7.764, -0.911, 7.19], [-10.85, -0.883, 7.191], [-4.638, -0.883, 7.192], [-4.684, 2.673, 7.689], [-6.214, -0.006, 7.722], [-3.079, 0.027, 7.718], [-10.875, -2.674, 7.734], [-4.669, -2.684, 7.727], [-12.41, -0.005, 7.733], [-7.779, -2.707, 7.738], [-9.296, 0.009, 7.763], [-4.735, 2.648, 9.591], [-6.193, -0.022, 9.654], [-10.887, -2.648, 9.671], [-4.685, -2.651, 9.67], [-7.815, -2.746, 9.664], [-3.03, 0.063, 9.673], [-3.09, 5.35, 9.686], [-9.252, 0.026, 9.722], [-4.605, -0.848, 10.144], [-4.632, 4.422, 10.154], [-9.392, -3.615, 10.219], [-6.271, 1.76, 10.226], [-10.827, -0.872, 10.269], [-3.139, 1.88, 10.253], [-7.714, -0.942, 10.273], [-6.217, -3.549, 10.284], [-3.758, 3.236, 12.326], [-7.007, -2.015, 12.424], [-7.058, 1.472, 12.507], [-3.92, -0.597, 12.499], [-0.742, 1.39, 12.602], [-10.276, -0.361, 12.627], [-9.151, -2.036, 13.932], [-3.22, 1.375, 13.902], [-5.844, -0.118, 14.0], [-1.812, -0.417, 15.318], [-4.918, -2.233, 15.355], [-7.983, -4.013, 15.344], [-8.048, -0.334, 15.719], [-1.874, 3.195, 15.697], [-4.972, 1.533, 15.786], [-9.307, 1.804, 17.136], [-3.077, 5.37, 17.101], [-6.194, 3.628, 17.141], [-8.891, -2.507, 17.221], [-2.663, 1.072, 17.247], [-5.776, -0.713, 17.232], [-10.136, -0.333, 18.686], [-3.926, 3.258, 18.696], [-7.0, 1.41, 18.613], [-7.07, -2.062, 19.005], [-0.824, 1.475, 18.991], [-3.977, -0.262, 19.024], [-8.806, 1.5, 20.498], [-2.843, 4.959, 20.654], [-6.174, 3.026, 20.494], [-8.043, -3.774, 21.771], [-2.0, -0.263, 21.772], [-5.115, -1.854, 21.901], [-8.099, -0.474, 21.851], [-1.707, 2.996, 21.7], [-4.816, 1.421, 21.843], [-10.447, -0.374, 23.135], [-3.752, 3.504, 23.117], [-7.082, 1.56, 22.956], [-9.109, -2.209, 24.618], [-2.855, 1.47, 24.658], [-5.967, -0.325, 24.588], [-9.116, 1.474, 24.884], [-2.951, 5.1, 25.022], [-5.967, 3.29, 24.904], [-7.249, -1.688, 26.336], [-1.057, 1.819, 26.462], [-4.128, 0.055, 26.381], [-9.942, -0.684, 26.497], [-3.734, 2.945, 26.575], [-6.858, 1.175, 26.449]]}, "structure_relaxed_in_r2scan": {"lattice_angstrom": [[-3.106, 5.38, 0.0], [-9.318, -5.38, 0.0], [1.888, 1.642, 41.277]], "species": ["Se", "Se", "Se", "Se", "Se", "Se", "Nb", "Nb", "N", "N", "N", "N", "N", "N", "N", "N", "Al", "Al", "Al", "Al", "Al", "Al", "Al", "Al", "N", "N", "N", "N", "N", "N", "N", "N", "Al", "Al", "Al", "Al", "Al", "Al", "Al", "Al", "N", "N", "N", "N", "N", "N", "N", "N", "Al", "Al", "Al", "Al", "Al", "Al", "Al", "Al", "N", "N", "N", "N", "N", "N", "N", "N", "Al", "Al", "Al", "Al", "Al", "Al", "Al", "Al", "N", "N", "N", "N", "N", "N", "N", "N", "Al", "Al", "Al", "Al", "Al", "Al", "Al", "Al", "N", "N", "N", "N", "N", "N", "N", "N", "Al", "Al", "Al", "Al", "Al", "Al", "Al", "Al", "N", "N", "N", "N", "N", "N", "N", "N", "Al", "Al", "Al", "Al", "Al", "Al", "Al", "Al", "N", "N", "N", "N", "N", "N", "N", "N", "Al", "Al", "Al", "Al", "Al", "Al", "Al", "Al", "N", "N", "N", "N", "N", "N", "N", "N", "Al", "Al", "Al", "Al", "Al", "Al", "Al", "Al", "Se", "Se", "Se", "Se", "Se", "Se", "Nb", "Nb", "Nb", "Se", "Se", "Se", "Se", "Se", "Se", "Nb", "Nb", "Nb", "Nb", "Nb", "Nb", "Se", "Se", "Se", "Se", "Se", "Se", "Nb", "Nb", "Nb", "Se", "Se", "Se", "Se", "Se", "Se", "Nb", "Nb", "Nb", "Se", "Se", "Se", "Se", "Se", "Se", "Nb", "Nb", "Nb", "Nb", "Nb", "Nb"], "cartesian_positions_angstrom": [[-0.674, -0.117, -13.579], [-6.984, -3.644, -13.473], [-3.937, -1.823, -13.373], [-10.05, -1.788, -13.029], [-7.126, 0.063, -13.088], [-3.907, 1.819, -12.912], [-6.144, -1.879, -11.688], [-1.774, 0.995, -11.606], [-4.746, -2.65, -10.309], [-0.115, 0.1, -10.321], [-1.581, 2.58, -10.283], [-7.617, -2.624, -10.323], [-2.991, 0.084, -10.279], [-6.142, -0.145, -10.262], [-9.324, -0.026, -10.074], [-4.709, 2.704, -10.03], [-10.909, -0.876, -9.845], [-6.228, 1.755, -9.803], [-9.203, -3.52, -9.69], [-4.545, -0.866, -9.622], [-7.793, -0.861, -9.608], [-9.309, 1.702, -9.58], [-4.622, 4.438, -9.585], [-3.206, 1.873, -9.526], [-10.926, -0.919, -7.832], [-6.264, 1.754, -7.807], [-9.285, -3.554, -7.784], [-4.609, -0.892, -7.744], [-6.214, -3.574, -7.707], [-7.746, -0.913, -7.717], [-1.556, -0.865, -7.703], [-3.1, 1.785, -7.68], [-9.346, -0.026, -7.24], [-6.204, -0.006, -7.176], [-4.705, 2.683, -7.22], [-9.308, -5.365, -7.184], [-10.861, -2.674, -7.18], [-7.757, 2.677, -7.162], [-7.751, -2.682, -7.133], [-3.088, 0.007, -7.108], [-7.766, -2.692, -5.245], [-9.327, -0.008, -5.297], [-7.762, 2.69, -5.261], [-6.205, -0.003, -5.268], [-3.106, 0.001, -5.231], [-4.672, 2.688, -5.289], [0.004, 0.009, -5.273], [-1.547, 2.693, -5.272], [-9.319, -3.584, -4.676], [-10.868, -0.893, -4.688], [-9.316, 1.782, -4.693], [-7.77, -0.892, -4.694], [-4.66, -0.9, -4.673], [-6.21, 1.791, -4.684], [-4.653, 4.479, -4.689], [-3.111, 1.804, -4.692], [-9.318, -3.586, -2.781], [-10.871, -0.897, -2.781], [-9.318, 1.793, -2.781], [-7.765, -0.897, -2.781], [-4.659, -0.897, -2.781], [-6.212, 1.793, -2.781], [-4.659, 4.483, -2.781], [-3.106, 1.793, -2.781], [-7.765, -2.69, -2.193], [-9.318, 0.0, -2.193], [-7.765, 2.69, -2.193], [-6.212, 0.0, -2.193], [-3.106, 0.0, -2.193], [-4.659, 2.69, -2.193], [0.0, 0.0, -2.193], [-1.553, 2.69, -2.193], [-7.765, -2.69, -0.294], [-9.318, 0.0, -0.294], [-7.765, 2.69, -0.294], [-6.212, 0.0, -0.294], [-3.106, 0.0, -0.294], [-4.659, 2.69, -0.294], [0.0, 0.0, -0.294], [-1.553, 2.69, -0.294], [-9.318, -3.586, 0.294], [-10.871, -0.897, 0.294], [-9.318, 1.793, 0.294], [-7.765, -0.897, 0.294], [-4.659, -0.897, 0.294], [-6.212, 1.793, 0.294], [-4.659, 4.483, 0.294], [-3.106, 1.793, 0.294], [-9.318, -3.586, 2.193], [-10.871, -0.897, 2.193], [-9.318, 1.793, 2.193], [-7.765, -0.897, 2.193], [-4.659, -0.897, 2.193], [-6.212, 1.793, 2.193], [-4.659, 4.483, 2.193], [-3.106, 1.793, 2.193], [-7.765, -2.69, 2.781], [-9.318, 0.0, 2.781], [-7.765, 2.69, 2.781], [-6.212, 0.0, 2.781], [-3.106, 0.0, 2.781], [-4.659, 2.69, 2.781], [0.0, 0.0, 2.781], [-1.553, 2.69, 2.781], [-7.768, -2.694, 4.688], [-9.313, 0.001, 4.686], [-7.771, 2.693, 4.686], [-6.212, -0.006, 4.687], [-3.103, 0.002, 4.684], [-4.664, 2.688, 4.686], [0.003, -0.002, 4.686], [-1.552, 2.694, 4.685], [-9.32, -3.588, 5.271], [-10.862, -0.891, 5.273], [-9.32, 1.791, 5.274], [-7.767, -0.902, 5.274], [-4.654, -0.894, 5.269], [-6.222, 1.788, 5.258], [-4.655, 4.484, 5.263], [-3.103, 1.797, 5.259], [-6.238, 1.782, 7.155], [-3.103, 1.805, 7.16], [-4.65, 4.48, 7.169], [-6.215, -3.588, 7.181], [-9.331, -3.595, 7.177], [-7.764, -0.911, 7.184], [-10.85, -0.882, 7.182], [-4.639, -0.885, 7.182], [-4.682, 2.673, 7.71], [-6.213, -0.009, 7.749], [-3.078, 0.022, 7.75], [-10.874, -2.674, 7.754], [-4.671, -2.684, 7.755], [-12.412, -0.009, 7.758], [-7.778, -2.709, 7.77], [-9.296, 0.006, 7.795], [-4.727, 2.646, 9.59], [-6.195, -0.024, 9.649], [-10.886, -2.653, 9.659], [-4.682, -2.651, 9.664], [-7.812, -2.748, 9.671], [-3.03, 0.054, 9.675], [-3.089, 5.349, 9.674], [-9.261, 0.02, 9.724], [-4.609, -0.851, 10.186], [-4.624, 4.418, 10.216], [-9.389, -3.617, 10.235], [-6.265, 1.763, 10.241], [-10.834, -0.881, 10.301], [-3.132, 1.872, 10.276], [-7.718, -0.937, 10.318], [-6.208, -3.551, 10.336], [-3.781, 3.231, 12.332], [-7.032, -2.011, 12.444], [-7.09, 1.45, 12.474], [-3.903, -0.64, 12.516], [-0.746, 1.358, 12.584], [-10.336, -0.377, 12.65], [-9.216, -2.064, 14.004], [-3.208, 1.371, 13.93], [-5.815, -0.087, 13.99], [-1.861, -0.396, 15.347], [-4.964, -2.202, 15.341], [-8.025, -4.012, 15.349], [-8.062, -0.325, 15.696], [-1.924, 3.205, 15.705], [-5.002, 1.56, 15.807], [-9.338, 1.826, 17.116], [-3.122, 5.386, 17.111], [-6.252, 3.645, 17.145], [-8.933, -2.45, 17.19], [-2.758, 1.107, 17.252], [-5.819, -0.665, 17.222], [-10.175, -0.295, 18.637], [-3.993, 3.287, 18.668], [-7.048, 1.437, 18.594], [-7.113, -2.019, 18.975], [-0.888, 1.537, 18.964], [-4.042, -0.233, 19.028], [-8.838, 1.551, 20.472], [-2.928, 5.038, 20.632], [-6.256, 3.052, 20.474], [-8.103, -3.721, 21.766], [-2.064, -0.213, 21.784], [-5.153, -1.863, 21.935], [-8.151, -0.437, 21.83], [-1.802, 3.078, 21.672], [-4.868, 1.465, 21.836], [-10.536, -0.335, 23.138], [-3.793, 3.576, 23.137], [-7.113, 1.564, 22.97], [-9.169, -2.144, 24.6], [-2.915, 1.528, 24.699], [-6.027, -0.322, 24.581], [-9.214, 1.498, 24.902], [-3.007, 5.182, 25.039], [-6.04, 3.338, 24.943], [-7.314, -1.676, 26.329], [-1.065, 1.931, 26.478], [-4.238, 0.103, 26.408], [-10.005, -0.624, 26.502], [-3.827, 3.076, 26.547], [-7.004, 1.204, 26.393]]}}], "notes_on_the_results": {"notes": ["the search could add or remove atoms at the chemical potentials given, as if from a reservoir, and the interface energy includes what that gained; had the two crystals been their only source, with pure elements left over, the same cells would give 1.88 J/m², or less if those elements reacted in turn"]}, "run_times": ["structure search with the learned potential PET-MAD (203 atoms): 769 s on 16 vCPUs (AMD EPYC).", "r²SCAN relaxation in our DFT code (203 atoms): 677 s on 16 vCPUs (Intel Xeon).", "r²SCAN single point in our DFT code (203 atoms): 2,022 s on 16 vCPUs (Intel Xeon)."]}